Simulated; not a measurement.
{"formula": "Cs2Li3GaO4", "space_group": "Ibam", "property": "surface energy and band edges", "of": {"face": "(0 1 1)", "termination": "Li, with O at 0.38 Å beneath it as cut"}, "method": {"name": "r²SCAN on a slab, with HSE06 for the band edges that are marked so", "program": "dft", "known_error": "In our tests on ten faces, ionisation energies were on average 0.4 eV off in HSE06 and 0.8 in r²SCAN, and up to 1.1 and 1.7 too low (MgO), and seven faces' affinities 0.3 and 0.4 eV off on average, and up to 0.9 and 1.2; the surface energy is untested."}, "notes": ["The cut parts a slightly buckled plane of atoms, and a face that ends in the whole plane can have very different values.", "The cut breaks 20.6 Cs–O (3.22 to 3.29 Å) and 10.3 Li–O (2.03 Å) bonds per nm², for the two new faces together.", "The slab is bare and stoichiometric. A learned potential (PET-OMat) chose its cut and starting positions, from which r²SCAN relaxed it, with its middle held. A reconstruction may have been missed.", "The remaining notes are on the crystal's structure and ground state.", "The gap in r²SCAN is typically 20 to 30% too narrow, by our tests."], "structure": {"cell": {"a": 5.021, "b": 9.987, "c": 11.854}, "sites": [["Cs", "8j", 0.2394, 0.1276, 0], ["Li", "4a", 0, 0, 0.25], ["Li", "8g", 0, 0.2404, 0.25], ["Ga", "4b", 0.5, 0, 0.25], ["O", "16k", 0.2329, 0.3822, 0.1765]], "relaxed_in": "r²SCAN", "starting_structure": "a calculated one from the Materials Project", "slab": {"atoms": 60, "thickness_A": 22.9, "surface_cell": {"a": 5.02, "b": 8.15, "gamma": 72.1}}}, "values": {"surface_energy_J_per_m2": 0.63, "ionisation_energy_eV": 3.53, "electron_affinity_eV": -1.1, "ionisation_energy_hse06_eV": 4.2, "electron_affinity_hse06_eV": -1.31, "tensile_surface_stress_averaged_over_directions_N_per_m": 0.5, "outer_atoms_move_out_from_slab_middle_A": {"Li": -0.18}}, "ground_state": {"method": "r²SCAN", "program": "dft", "energy_above_hull_meV_per_atom": 0, "magnetic_order": "none"}, "notes_on_the_results": {"notes": ["The slab's lowest empty level lies 1.7 eV below the crystal's conduction band. It isn't counted as a state of the face, since it is bound by under 0.7 eV, if at all, and so probably spreads into the vacuum."]}, "run_times": {"this_property": ["The learned potential PET-OMat, first guess at the structure, which DFT may not use (20 atoms): 8 s on 4 vCPUs (Intel Xeon).", "The learned potential PET-OMat, screening and relaxations of candidate slabs, 4 runs: from 2.2 min (at most 128 atoms, 1 face) to 8.3 min (at most 128 atoms, 14 faces) on 16 vCPUs, summing to 17 min.", "r²SCAN relaxation in a fixed cell (40 atoms, 8 k-points, cell with vacuum, 4 steps): 40 s on 4 vCPUs (AMD EPYC 9R45).", "r²SCAN relaxation in a fixed cell (60 atoms, 8 k-points, cell with vacuum, 6 steps): 24 s on 16 vCPUs (AMD EPYC).", "r²SCAN single point, 4 runs: from 13 s (20 atoms, 40 k-points) to 51 s (20 atoms, 60 k-points) on 4 vCPUs, summing to 2.2 min.", "r²SCAN relaxation in a fixed cell, 4 runs (8 k-points, cell with vacuum): from 24 s (60 atoms, 2 steps) to 41 s (60 atoms, 3 steps) on 16 vCPUs (AMD EPYC), summing to 2.1 min.", "r²SCAN single point, 6 runs (cell with vacuum): from 8 s (40 atoms, 6 k-points) to 32 s (100 atoms, 8 k-points) on 16 vCPUs (AMD EPYC), summing to 1.9 min.", "r²SCAN single point, 2 runs: 12 s (20 atoms, 48 k-points) and 19 s (40 atoms, 6 k-points, cell with vacuum) on 4 vCPUs (AMD EPYC).", "r²SCAN single point with band energies, 3 runs (cell with vacuum): from 34 s (60 atoms, 12 k-points, bands at 18 k-points) to 79 s (100 atoms, 8 k-points, bands at 18 k-points) on 16 vCPUs (AMD EPYC), summing to 2.6 min.", "r²SCAN single point with band energies, 2 runs (20 atoms, bands at 1 k-point): 6 s (24 k-points) and 7 s (32 k-points) on 4 vCPUs (AMD EPYC).", "HSE06 single point with band energies (20 atoms, 24 k-points, bands at 1 k-point): 17 s on 16 vCPUs (AMD EPYC).", "HSE06 single point, 3 runs (6 k-points, cell with vacuum): from 33 s (40 atoms) to 72 s (60 atoms) on 16 vCPUs (AMD EPYC), summing to 2.5 min.", "Together these used 7.3 vCPU-hours.", "These runs were for 3 cuts of its faces together."]}}